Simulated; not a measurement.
{"formula": "Zn3Al2", "space_group": "R-3m", "property": "plasma frequency and Fermi velocity", "method": {"name": "r²SCAN", "program": "The DFT code and BoltzTraP2 26.3.1", "known_error": "In our tests on 28 metals, its plasma frequencies missed the measured ones by 13% in the median and were mostly too high, most of all in the magnets Fe and FeSn, at 1.7 and 2.6 times the measured."}, "notes": ["BoltzTraP2 interpolated the bands from 2041 irreducible k-points. The sums over the Fermi surface are at 300 K, without spin–orbit coupling. The plasma frequency is Drude's, unscreened. All electrons are taken to have one mean free path λ, which isn't calculated. Correlations that make electrons heavier are left out."], "values": {"plasma_frequency_eV": 9.9, "rms_fermi_velocity_1e5_m_per_s": 14.0, "resistivity_times_mean_free_path_1e-16_ohm_m2": 7.47, "lowest_plasma_frequency_eV": 9.59, "highest_plasma_frequency_eV": 10.49, "resistivity_times_mean_free_path_along_best_axis_1e-16_ohm_m2": 6.97, "resistivity_times_mean_free_path_along_worst_axis_1e-16_ohm_m2": 7.75}, "structure": {"cell": {"a": 2.776, "c": 33.824}, "sites": [["Zn", "3a", 0, 0, 0], ["Zn", "6c", 0, 0, 0.3981], ["Al", "6c", 0, 0, 0.2013]], "relaxed_in": "r²SCAN", "starting_structure": "a calculated one from the Alexandria database"}, "ground_state": {"method": "r²SCAN", "program": "dft", "energy_above_hull_meV_per_atom": 26, "magnetic_order": "none"}, "notes_on_the_results": {"notes": ["The plasma frequency is 9.59 eV in the ab plane and 10.49 along c, with a root mean square of 9.90. On their own k-mesh, these sums have 0.29 states per eV and atom at the Fermi level.", "The resistivity times λ is 7.75 × 10⁻¹⁶ Ω m² in the ab plane and 6.97 along c, with a harmonic mean of 7.47."]}, "run_times": {"this_property": ["r²SCAN single point with band energies, 5 runs (5 atoms, 675 k-points): from 10 s (bands at 132 k-points) to 17 s (bands at 320 k-points) on 4 vCPUs (AMD EPYC), summing to 70 s.", "r²SCAN single point with band energies, 3 runs (5 atoms, 675 k-points): from 7 s (bands at 786 k-points) to 8 s (bands at 1,020 k-points) on 16 vCPUs (AMD EPYC), summing to 23 s.", "BoltzTraP2, band interpolation and Boltzmann transport, 4 runs (5 atoms, 5 bands): from 11 s (299 irreducible k-points) to 31 s (2,041 irreducible k-points) on 4 vCPUs (AMD EPYC), summing to 69 s.", "Together these used 15 vCPU-minutes."]}}